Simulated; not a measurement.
{"formula": "CdSc2S4", "space_group": "Fd-3m", "property": "band gap under pressure", "method": {"name": "r²SCAN, from cells of slightly less and more volume with the shape and atoms relaxed, at 0 K", "program": "dft", "known_error": "In our tests of r²SCAN on nine mostly stiff crystals without moments, the gap's dE/d ln V was on average 1.0 eV from the measured one and its dE/dP 7 meV per GPa, though a soft crystal's error per GPa can be many times that."}, "notes": ["The remaining notes are on the crystal's structure and ground state.", "The gap in r²SCAN is typically 20 to 30% too narrow, by our tests."], "values": {"gap_slope_with_pressure_meV_per_GPa": -15.1, "gap_slope_with_log_volume_eV": 1.16, "least_direct_gap_slope_with_log_volume_eV": 1.16, "hydrostatic_bulk_modulus_GPa": 76.9}, "structure": {"origin_choice": 2, "cell": {"a": 10.774}, "sites": [["Cd", "8a", 0.125, 0.125, 0.125], ["Sc", "16d", 0.5, 0.5, 0.5], ["S", "32e", 0.2603, 0.2603, 0.2603]], "relaxed_in": "r²SCAN", "starting_structure": "a calculated one from the Materials Project"}, "ground_state": {"method": "r²SCAN", "program": "dft", "energy_above_hull_meV_per_atom": 0, "band_gap_eV": 1.36, "magnetic_order": "none"}, "notes_on_the_results": {"notes": ["With 2% less and more volume (steps of 0.02 in ln V), and the shape and atoms relaxed, the pressure changes by +1.61 and −1.47 GPa, which is a bulk modulus of 76.9 GPa.", "The r²SCAN gap changes by −25 meV when squeezed and by +21 meV when stretched, so dE/d ln V is 1.16 eV and dE/dP is −15.1 meV per GPa.", "The gap stays direct, so the least direct gap has nearly the same slope."]}, "run_times": {"this_property": ["r²SCAN relaxation in a fixed cell, 2 runs (14 atoms, 5×5×5 k-mesh): 6 s (1 step) and 11 s (3 steps) on 16 vCPUs (AMD EPYC).", "r²SCAN relaxation in a fixed cell (14 atoms, 5×5×5 k-mesh, 3 steps): 21 s on 4 vCPUs (AMD EPYC).", "r²SCAN single point with band energies, 3 runs (14 atoms, 3×3×3 k-mesh, bands at 8 k-points): 7 to 8 s each on 4 vCPUs (AMD EPYC), summing to 23 s.", "Together these used 7.5 vCPU-minutes."]}}